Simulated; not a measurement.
{"formula": "KAs", "space_group": "P2_12_12_1", "property": "Bader charges", "method": {"name": "r²SCAN+rVV10, with Bader's analysis of the density", "program": "our DFT code", "known_error": "In our tests on over 100 crystals, our DFT code's and VASP's mean charges of an element differed by 0.01 e in the median, and by about 0.3 e at most, in perchlorates, where our DFT code's match a calculation with all the electrons."}, "notes": ["A Bader charge is not an oxidation state: in a salt it's usually smaller, and in an alloy it also counts how the atoms share the space.", "Our own script averages the atoms' charges, and gives any maximum of the density on a bond between two like atoms of a non-metal or metalloid to those atoms."], "caution": "The crystal's structure or ground state is in some doubt; see the notes after the results.", "structure": {"cell": {"a": 6.398, "b": 6.62, "c": 11.515}, "sites": [["K", "4a", 0.0962, 0.1072, 0.4172], ["K", "4a", 0.1714, 0.343, 0.7838], ["As", "4a", 0.0914, 0.5633, 0.5315], ["As", "4a", 0.1726, 0.1777, 0.1142]], "relaxed_in": "r²SCAN+rVV10", "starting_structure": "a measured one from the Crystallography Open Database"}, "values": {"mean_charges_e": {"K": 0.76, "As": -0.76}, "mean_basin_volumes_Å3": {"K": 23.0, "As": 37.9}}, "ground_state": {"method": "r²SCAN+rVV10", "program": "our DFT code", "energy_above_hull_meV_per_atom": 0, "magnetic_order": "none"}, "notes_on_the_results": {"notes": ["The remaining notes are on the crystal's structure and ground state.", "At its size, the gap in r²SCAN+rVV10 is typically 20 to 40% too narrow, by our tests, and can be under half the real one."]}, "run_times": {"this_property": ["Our DFT code, r²SCAN+rVV10 single point with Bader charges (16 atoms, 90 k-points): 17 s on 16 vCPUs (Intel Xeon)."]}}